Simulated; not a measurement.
{"formula": "Sr2ZrGeO6", "space_group": "Fm-3m", "property": "band gap under pressure", "method": {"name": "r²SCAN, from cells of slightly less and more volume with the shape and atoms relaxed, at 0 K", "program": "dft", "known_error": "In our tests of r²SCAN on nine mostly stiff crystals without moments, the gap's dE/d ln V was on average 1.0 eV from the measured one and its dE/dP 7 meV per GPa, though a soft crystal's error per GPa can be many times that."}, "notes": ["The remaining notes are on the crystal's structure and ground state.", "The gap in r²SCAN is typically 20 to 30% too narrow, by our tests."], "values": {"gap_slope_with_pressure_meV_per_GPa": 18.5, "gap_slope_with_log_volume_eV": -3.39, "least_direct_gap_slope_with_log_volume_eV": -3.39, "hydrostatic_bulk_modulus_GPa": 184}, "structure": {"cell": {"a": 7.925}, "sites": [["Sr", "8c", 0.25, 0.25, 0.25], ["Zr", "4a", 0, 0, 0], ["Ge", "4b", 0.5, 0.5, 0.5], ["O", "24e", 0.2611, 0, 0]], "relaxed_in": "r²SCAN", "starting_structure": "a calculated one from the Materials Project"}, "ground_state": {"method": "r²SCAN", "program": "dft", "energy_above_hull_meV_per_atom": 5, "band_gap_eV": 4.84, "magnetic_order": "none"}, "notes_on_the_results": {"notes": ["With 2% less and more volume (steps of 0.02 in ln V), and the shape and atoms relaxed, the pressure changes by +3.84 and −3.51 GPa, which is a bulk modulus of 184 GPa.", "The r²SCAN gap changes by +67 meV when squeezed and by −68 meV when stretched, so dE/d ln V is −3.39 eV and dE/dP is 18.5 meV per GPa.", "The gap stays direct, so the least direct gap has nearly the same slope."]}, "run_times": {"this_property": ["r²SCAN relaxation in a fixed cell, 3 runs (10 atoms, 7×7×7 k-mesh): from 10 s (2 steps) to 12 s (3 steps) on 4 vCPUs (AMD EPYC), summing to 33 s.", "r²SCAN single point with band energies, 3 runs (10 atoms, 4×4×4 k-mesh): from 7 s to 8 s (both of those: bands at 22 k-points) on 4 vCPUs (AMD EPYC), summing to 23 s.", "Together these used 3.7 vCPU-minutes."]}}